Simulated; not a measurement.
{"formula": "YNi4Cu", "space_group": "P-6m2", "property": "magnetic moments under pressure", "method": {"name": "r²SCAN, from cells of slightly less and more volume with the shape and atoms relaxed, at 0 K", "program": "dft", "known_error": "In our tests of r²SCAN on three strongly magnetic metals, the net moment's fall with pressure was within 12% of the measured one in two of them, but three times too small in YFe₂, and in 29 crystals whose d ln m/d ln V was 1 or more, another meta-GGA found no magnetic order in half, and typically differed by a factor of two in the rest."}, "caution": "The crystal's structure or ground state is in some doubt; see the notes after the results.", "structure": {"cell": {"a": 4.875, "c": 3.919}, "sites": [["Y", "1a", 0, 0, 0], ["Ni", "1c", "1/3", "2/3", 0], ["Ni", "3k", 0.4994, 0.5006, 0.5], ["Cu", "1e", "2/3", "1/3", 0]], "relaxed_in": "r²SCAN", "starting_structure": "a guess, made by putting other elements into another crystal's structure, and relaxing or resizing it with learned potentials"}, "values": {"log_moment_slope_with_log_volume": 1.93, "hydrostatic_bulk_modulus_GPa": 156}, "ground_state": {"method": "r²SCAN", "program": "dft", "energy_above_hull_meV_per_atom": 2, "magnetic_order": "ferromagnetic"}, "notes_on_the_results": {"notes": ["With 2% less and more volume (steps of 0.02 in ln V), and the shape and atoms relaxed, in the same magnetic order, the pressure changes by +3.27 and −2.98 GPa, which is a bulk modulus of 156 GPa. Each 1% of volume changes a by 0.37% and c by 0.27%.", "The integral of the spin density's size, which is 0.31 μB per atom, changes by −3.75% when squeezed and by +3.95% when stretched, so d ln m/d ln V is 1.93. The net moment changes by −0.038 and +0.040 μB per formula unit.", "The remaining notes are on the crystal's structure and ground state.", "DFT often gives a metal weak moments that the real one lacks, so this one's may not be real."]}, "run_times": {"this_property": ["r²SCAN relaxation in a fixed cell, 5 runs (6 atoms, 1,300 k-points, spin-polarised): from 9 s (1 step) to 23 s (3 steps) on 16 vCPUs (AMD EPYC), summing to 85 s."]}}